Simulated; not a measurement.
{"formula": "CdSc2S4", "space_group": "Fd-3m", "property": "large polarons", "method": {"name": "r²SCAN, by Fröhlich's model and Feynman's solution of it, from the band masses, the Born charges and the vibrations at Γ", "program": "dft", "known_error": "In our tests on six simple semiconductors and halides, the electrons' coupling lay within 20% of the value that follows from measurements in five (listed by Devreese, arXiv:cond-mat/0004497) and was half of it in CuCl (whose measured phonon we took from memory), and holes, edges of d or f bands and compounds of Pb, Bi or Po weren't tested."}, "notes": ["Masses are in electron masses, at the polar phonons' energy from each band edge, and α is the Fröhlich coupling. The model leaves out short-range forces, which can trap a carrier whatever its α.", "The remaining notes are on the crystal's structure and ground state.", "The gap in r²SCAN is typically 20 to 30% too narrow, by our tests."], "caution": "Some of these results are doubtful; see the notes after them.", "structure": {"origin_choice": 2, "cell": {"a": 10.774}, "sites": [["Cd", "8a", 0.125, 0.125, 0.125], ["Sc", "16d", 0.5, 0.5, 0.5], ["S", "32e", 0.2603, 0.2603, 0.2603]], "relaxed_in": "r²SCAN", "starting_structure": "a calculated one from the Materials Project"}, "values": {"electron_frohlich_coupling": 0.874, "electron_polaron_binding_meV": 37, "electron_polaron_mass_m_e": 0.36, "hole_frohlich_coupling": 1.45, "hole_polaron_binding_meV": 63, "hole_polaron_mass_m_e": 1.2, "mean_longitudinal_polar_phonon_meV": 42}, "ground_state": {"method": "r²SCAN", "program": "dft", "energy_above_hull_meV_per_atom": 0, "magnetic_order": "none"}, "notes_on_the_results": {"notes": ["ε∞ is 6.47 and ε₀ is 14.8, and 1/ε∞ − 1/ε₀, as a mean over directions, is 0.0869. The longitudinal polar modes that screen most lie between 37 and 48 meV.", "Electrons, at Γ: the conductivity mass is 0.31, and α uses ⟨√m⟩² = 0.31. Summed over the polar modes, α is 0.87, and with a mean phonon of 42 meV the length √(ħ/2mω) is 17.1 Å. The polaron is bound by 37.5 meV, and its mass is 0.36.", "Holes, at Γ: the conductivity mass is 0.94, and α uses ⟨√m⟩² = 0.85, over 3 bands. Summed over the polar modes, α is 1.45, and with a mean phonon of 42 meV the length √(ħ/2mω) is 10.3 Å. The polaron is bound by 62.6 meV, and its mass is 1.2. By direction and band, the masses run from about 0.21 to 2.6 or more, so one mass stands for them only roughly.", "With so narrow a calculated gap, ε∞ and a light band's mass can be far off, and the polarons' values with them."]}, "run_times": {"this_property": ["r²SCAN DFPT Γ-point phonons, permittivity and Born charges with their ground state (14 atoms, 4×4×4 k-mesh, further k-points of its own for the field's response): 32 s on 16 vCPUs (AMD EPYC).", "r²SCAN single point with band energies (14 atoms, 3×3×3 k-mesh, bands at 49 k-points): 17 s on 4 vCPUs (AMD EPYC).", "Together these used 9.7 vCPU-minutes."]}}